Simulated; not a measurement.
{"formula": "C17H17O5P", "space_group": "P2_1", "property": "point defect", "of": {"defect": "S on O's site", "site": ["O", "2a", -0.0053, 0.2998, 0.8603]}, "method": {"name": "r²SCAN+rVV10 supercell at one k-point, searched from several starting structures in PBEsol, corrected for its size, and set against HSE06's band edges", "program": "VASP 6.6.1, with our DFT code for the band edges and the permittivity, and pydefect 0.10.1 for the correction"}, "notes": ["An electron that might trap itself beside it wasn't sought. Only the nearest neighbours are listed, so longer bonds may be left out. HSE06 often makes so wide a gap too narrow, by a few tenths of an eV or, in the widest, by over 2 eV, so levels may lie further from one edge or both than is given, and one just inside the true gap may be missed. The edges' error also passes into the formation energies of charged states, and of those with a shallow or localised carrier.", "The remaining notes are on the crystal's structure and ground state.", "In a crystal of molecules, the gap in r²SCAN+rVV10 was typically 35 to 45% narrower than by G₀W₀ in our tests."], "caution": "Some of these results are doubtful; see the notes after them.", "values": {"host_band_gap_eV": 2.85, "stable_charges": [0], "transition_levels": [], "formation_energy_with_fermi_level_at_valence_band_top_eV": {"0": 0.01}, "formation_energy_with_fermi_level_in_mid_gap_eV": 0.01, "growth_for_these_energies": {"chemical_potentials_from_elements_at_0_K_eV": {"S": 0.0, "O": -2.56}, "in_equilibrium_with": ["the phases into which the crystal would decompose, in its place", "elemental C", "elemental S", "solid CH₄ from the Materials Project", "solid H₂O from the Materials Project"]}}, "structure": {"cell": {"a": 10.508, "b": 7.091, "c": 10.513, "beta": 104.83}, "sites": [["C", "2a", -0.0013, 0, 0.1122], ["C", "2a", 0.0893, 0.4295, 0.2957], ["C", "2a", 0.2426, 0.234, 0.8383], ["C", "2a", 0.2674, 0.0178, 0.4404], ["C", "2a", 0.2665, 0.0518, 0.5701], ["C", "2a", 0.2988, 0.7681, 0.0264], ["C", "2a", 0.3022, 0.2576, 0.9821], ["C", "2a", 0.322, 0.7712, 0.902], ["C", "2a", 0.3322, 0.1409, 0.375], ["C", "2a", 0.3343, 0.2075, 0.6367], ["C", "2a", 0.3419, 0.2371, 0.7754], ["C", "2a", 0.3977, 0.2979, 0.4401], ["C", "2a", 0.4007, 0.3296, 0.5709], ["C", "2a", 0.4026, 0.7598, 0.1407], ["C", "2a", 0.4471, 0.2674, 0.9987], ["C", "2a", 0.4514, 0.7712, 0.8886], ["C", "2a", 0.4701, 0.2602, 0.8736], ["H", "2a", 0.0604, 0.5194, 0.9882], ["H", "2a", 0.0443, 0.5762, 0.8186], ["H", "2a", 0.0723, 0.709, 0.5241], ["H", "2a", 0.0752, 0.2955, 0.3402], ["H", "2a", 0.0983, 0.0504, 0.1208], ["H", "2a", 0.1012, 0.5277, 0.6061], ["H", "2a", 0.1402, 0.5265, 0.3726], ["H", "2a", 0.1441, 0.4105, 0.2217], ["H", "2a", 0.1984, 0.7693, 0.0355], ["H", "2a", 0.2155, 0.8958, 0.3904], ["H", "2a", 0.2169, 0.9543, 0.6207], ["H", "2a", 0.2403, 0.7717, 0.8148], ["H", "2a", 0.3296, 0.1178, 0.2725], ["H", "2a", 0.3825, 0.7506, 0.2366], ["H", "2a", 0.4468, 0.3962, 0.3893], ["H", "2a", 0.4506, 0.4524, 0.6213], ["H", "2a", 0.4706, 0.7724, 0.792], ["P", "2a", 0.0723, 0.2145, 0.7632], ["O", "2a", -0.0053, 0.2998, 0.8603], ["O", "2a", 0.0335, 0.2998, 0.6299], ["O", "2a", 0.0416, -0.0014, 0.7686], ["O", "2a", 0.1329, 0.656, 0.6017], ["O", "2a", 0.2458, 0.2683, 0.0695]], "relaxed_in": "r²SCAN+rVV10", "starting_structure": "a measured one from the Crystallography Open Database"}, "ground_state": {"method": "r²SCAN+rVV10", "program": "our DFT code", "energy_above_hull_meV_per_atom": 202, "magnetic_order": "none"}, "notes_on_the_results": {"notes": ["Charges from +2 to −2 were calculated, in a supercell of 160 atoms whose images lie 12.7 Å apart. There, at one mean-value k-point, away from Γ, VASP relaxed 17 defect structures with PBEsol, and then, with r²SCAN+rVV10, the best at each charge that the defect held. A relaxation stops, often at its first step in the second functional, once it is predicted to gain under 4 meV more in the first or 8 meV in the second, and that gain is counted. One that runs out of steps may have up to 50 meV left. The size correction (after Kumagai and Oba) uses a static permittivity of 3.1 to 4.1 by axis. Of three sites it is on the one that is lowest at a charge of 0, by 0.11 and 0.39 eV in PBEsol. Its other charges were started only there, and on another site its levels may differ. Of the five sites that O has, only three were calculated.", "Aligned by the mean electrostatic potential, HSE06's valence-band top lies 0.36 eV below r²SCAN+rVV10's, and its conduction-band bottom 0.38 eV above r²SCAN+rVV10's, whose gap is 2.12 eV with the supercell's settings. Unless it is said below, a deep level stays put while those edges move, so its depth changes by that edge's shift.", "The defect is neutral at every Fermi level, with no level in the gap.", "At a charge of 0, it has 1 C at 1.80 Å and 1 P at 2.08 Å, where O had 1 C at 1.45 Å and 1 P at 1.58 Å, and lies 0.4 Å off the site.", "By these energies the crystal can't form from H₂ and O₂ at 1000 K and 1 bar (−0.71 eV for H and −1.10 eV for O), so, of the growths that its competing phases allow, the one that needs the least of those gases is taken, whether or not it is the best. These energies put the crystal 202 meV per atom above its competing phases of other formulas, so it is taken as level with them, which narrows the chemical potentials' range or fixes them.", "No growth is in equilibrium with so unstable a crystal. Its own atoms' chemical potentials are on average 0.20 eV higher than those that are used, and one element's may be many times that, which would shift the formation energies, but not the levels. The supercell's shape and volume were held, and the strain around this S reaches its images, so the formation energies may be too high or too low.", "The remaining notes are on the crystal's structure and ground state.", "Its volume ends 8% smaller than in the measured structure from which it began. The calculation leaves out thermal and zero-point expansion."], "on_the_method": {"known_error": "This sort of defect wasn't checked systematically, but donors' levels deeper than 0.1 eV were 0.4 eV from measured ones on average, and anion vacancies' 0.6 eV; formation energies were 0.5 eV off for Schottky and Frenkel pairs, nearly all in halides, and a like calculation of neutral oxygen vacancies was 0.8 eV off."}}, "run_times": {"this_property": ["Our DFT code, r²SCAN single point, 2 runs (80 atoms): 11 s (18 k-points) and 44 s (54 k-points) on 16 vCPUs.", "Our DFT code, r²SCAN single point with band energies, 3 runs (80 atoms): from 24 s (24 k-points, bands at 4 k-points) to 85 s (18 k-points, bands at 31 k-points) on 16 vCPUs (Intel Xeon), summing to 2.9 min.", "Our DFT code, HSE06 single point with band energies (80 atoms, 18 k-points, bands at 3 k-points): 5.3 min on 32 vCPUs (Intel Xeon).", "Our DFT code, r²SCAN DFPT Γ-point phonons, permittivity and Born charges with their ground state (80 atoms, 24 k-points, further k-points of its own for the field's response): 15 min on 16 vCPUs (Intel Xeon).", "pydefect, finite-size charge corrections, 14 runs: 1 to 2 s each on 4 vCPUs (AMD EPYC), summing to 16 s.", "Its runs, timed or not, include those on the perfect crystal, and any on an element, but not those behind its hull of competing phases."]}}